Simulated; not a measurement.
{"formula": "TiGeSb", "space_group": "P4/nmm", "property": "phonon-limited electrical resistivity", "method": {"name": "Harmonic phonons and their coupling to the electrons by linear response in PBEsol, with spin–orbit coupling, and then the Boltzmann equation, whose result our own script scales to the converged plasma energy", "program": "dft", "known_error": "In our tests on 16 heavy metals it gave 0.6 to 1.3 times the measured resistivities, and typically 0.85 times."}, "notes": ["The mesh of phonons stands for a supercell 11 Å wide. The electrons' smearing of 0.4 eV, with which the phonons were calculated, can hide a weak charge-density wave. For the sums over the Fermi surface, the phonons and their coupling were interpolated onto a much denser mesh.", "The resistivity that is given without an axis is the inverse of the conductivity's mean over directions, the mean free path is a mean too, and the plasma energy a root mean square.", "In our tests on 19 superconductors, which were without spin–orbit coupling, λ in PBEsol missed the value inferred from experiment by a factor of 1.4 on average.", "It's in PBEsol since we don't run r²SCAN's linear response with spin–orbit coupling."], "caution": "Some of these results are doubtful; see the notes after them.", "structure": {"origin_choice": 2, "cell": {"a": 3.7, "c": 8.246}, "sites": [["Ti", "2c", 0.25, 0.25, 0.247], ["Ge", "2a", 0.75, 0.25, 0], ["Sb", "2c", 0.25, 0.25, 0.6161]], "relaxed_in": "r²SCAN", "starting_structure": "a measured one from the Crystallography Open Database"}, "values": {"resistivity_300K_microohm_cm": 22, "resistivity_by_axis_300K_microohm_cm": {"a": 17, "c": 63}, "resistivity_rise_300K_percent_per_K": 0.38, "resistivity_77K_microohm_cm": 2.8, "resistivity_of_8nm_wire_along_best_of_three_axes_300K_microohm_cm": 36, "current_weighted_mean_free_path_300K_nm": 8.4, "drude_lifetime_300K_fs": 14, "electronic_thermal_conductivity_by_wiedemann_franz_300K_W_per_m_K": 33, "plasma_energy_eV": 3.9, "plasma_energy_by_axis_eV": {"a": 4.5, "c": 2.3}, "root_mean_square_fermi_speed_1e6_m_per_s": 0.5, "states_of_both_spins_at_fermi_level_per_eV_per_atom": 0.43, "electron_phonon_coupling_lambda": 0.29, "transport_electron_phonon_coupling": 0.31, "phonon_energy_below_which_half_of_the_transport_coupling_lies_meV": 22, "phonon_energy_below_which_half_of_the_resistivity_at_77K_lies_meV": 15}, "ground_state": {"method": "r²SCAN", "program": "dft", "energy_above_hull_meV_per_atom": 0, "magnetic_order": "none"}, "notes_on_the_results": {"notes": ["The values aren't for the structure given, but for the one to which it relaxes again in PBEsol without spin–orbit coupling, where its volume is 2.6% smaller.", "In μΩ cm, the resistivity is 1207 times the transport coupling, λ_tr, over the square of the plasma energy in eV, times 0.93 for how fully 300 K excites the phonons, and times 0.99 for the rest: the current favours the states that scatter least, and the bands change within kT of the Fermi level. The rise with temperature and the value at 77 K are by Ziman's formula, which at 77 K lay 10 to 80% above the full Boltzmann equation in our tests.", "The wire is a square one along a, the best of three directions at right angles, whose walls scatter every electron diffusely. Wires in other directions may differ: in our two tests on cubic metals, they gave up to 7% more in NiAl, and about twice as much in ReO₃.", "The mean free path isn't scaled to the converged plasma energy, and its convergence with the mesh for the Fermi surface wasn't checked. With an eighth of the points on the mesh for the Fermi surface, the resistivity comes out 2% lower, and the wire's differs by 1%. The full mesh's density of states is within 3% of the converged one. The phonons' own mesh wasn't refined. At q = (0.5, 0, 0), q = (0.5, 0, 0.5), q = (0.5, 0.5, 0) and q = (0.5, 0.5, 0.5) in the reciprocal axes of the cell that is given, where a distortion would double the primitive cell, the phonons are merely interpolated, so an instability there could be missed."]}, "run_times": {"this_property": ["PBEsol single point, 2 runs (6 atoms): 4 s (72 k-points) and 14 s (768 k-points) on 4 vCPUs (Intel Xeon).", "PBEsol relaxation (6 atoms, 300 k-points, 6 steps): 13 s on 4 vCPUs (Intel Xeon).", "PBEsol+SOC DFPT electron–phonon coupling with its ground state, Boltzmann resistivity and Eliashberg equations (6 atoms, 486 k-points, 18-point q-mesh, 9,216-point fine k- and q-mesh): 16 min on 60 vCPUs (AMD EPYC).", "Together these used 16 vCPU-hours."]}}